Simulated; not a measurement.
{"formula": "Pd2Pt3Cu2", "space_group": "C2/m", "property": "optical response and colour of a metal", "method": {"name": "r²SCAN", "program": "dft", "known_error": "In our tests on 21 metals, its reflectance near 633 nm missed the measured one by 4 percentage points in the median, but by 19 to 28 in copper, TiN and AuAl₂, and in an earlier test by 38 in VN."}, "notes": ["The spectrum is that of independent particles, without local fields or spin–orbit coupling. The free electrons' damping isn't calculated, but taken as 0.1 eV. The transitions between bands are smeared by 0.1 eV, and their lifetimes, which would smooth peaks and dips, are left out.", "A reflectance is a flat surface's at normal incidence, and the colour is that of its mirror reflection in daylight. They and ε are means over polarisations. The film is free-standing and has that mean ε, and the sunlight is AM1.5G. The sphere is far smaller than the wavelength, and a value for a range is a mean over photon energy.", "r²SCAN puts the filled d bands of Cu too high, so any transitions from them begin too low, in a true metal by some tenths of an eV.", "The lowest plasmon is taken as the first energy at which ε₁ rises through zero with an ε₂ under 2, or under 5 if that zero is sharp."], "structure": {"cell": {"a": 11.679, "b": 2.731, "c": 6.679, "beta": 111.27}, "sites": [["Pd", "4i", 0.1339, 0, 0.4325], ["Pt", "2a", 0, 0, 0], ["Pt", "4i", 0.2843, 0, 0.8533], ["Cu", "4i", 0.4267, 0, 0.2824]], "relaxed_in": "r²SCAN", "starting_structure": "a calculated one from the Alexandria database"}, "values": {"unscreened_plasma_energy_of_free_electrons_eV": 4.6, "least_unscreened_plasma_energy_over_polarisations_eV": 3.62, "polarisation_of_plasmon_and_onset": "in the direction in which the crystal conducts best", "lowest_plasmon_eV": null, "interband_onset_eV": null, "reflectance_percent": {"450 nm": 65, "550 nm": 70, "633 nm": 73, "650 nm": 73}, "permittivity_at_633_nm": {"ε1": -17, "ε2": 20}, "interband_ε2": {"0.5 eV": 182, "0.75 eV": 100, "1 eV": 59, "1.25 eV": 41, "1.5 eV": 30, "2 eV": 19, "3 eV": 10, "5 eV": 4.9}, "plasmonic_quality_−ε1/ε2_at_633_nm": 0.85, "colour_CIELAB": {"L*": 87, "a*": 1, "b*": 4, "C*": 4}, "sunlight_absorbed_by_an_opaque_piece_percent": 25, "daylight_through_a_10_nm_film_percent": 21, "width_of_hyperbolic_range_eV": 0.0, "absorption_of_a_small_sphere_in_water_um2_per_um3": {"400 to 700 nm": 15, "700 to 1350 nm": 2.6}, "mean_interband_ε2_from_800_to_2500_nm": 74}, "ground_state": {"method": "r²SCAN", "program": "dft", "energy_above_hull_meV_per_atom": 20, "magnetic_order": "none"}, "notes_on_the_results": {"notes": ["The free electrons' plasma energy is 4.60 eV (5.9 along b, 4.0 at 46° from c and 3.6 at 25° from a). The plasmon is given for light polarised in the direction in which the crystal conducts best. That polarisation's ε₁ first rises through zero at 6.95 eV, but with an ε₂ of 3.8 that is too damped to count as a plasmon. With such a loss a zero counts only if its width is under a fifth of its energy, and this one's width is more than that energy. That polarisation has no plasmon up to 24 eV.", "For light polarised in the direction in which the crystal conducts best, the ε₂ of the transitions between bands is already over 1 at 0.3 eV, the lowest energy that is looked at, so no onset is given.", "At 633 nm, depending on the polarisation, the reflectance runs from 71 to 74%, a contrast of 4 points by the unrounded values.", "The absorption of a small sphere of it in water has no strong, clear peak between 0.5 and 5 eV, but rises to 99 μm² per μm³ by 5 eV. The sphere's plasmon needs ε₁ near −3.5 and a small ε₂.", "From 6.63 eV to 7.32 eV, ε₁ is negative for one polarisation and positive for another. But to count as hyperbolic it has to be larger in size than ε₂ in both, and no such range is 0.05 eV wide. Within that stretch it comes nearest at 7.14 eV, where ε is −0.22 + 3.5i nearly perpendicular to the bc plane and 0.23 + 3.6i at 8° from c."]}, "run_times": {"this_property": ["r²SCAN single point with independent-particle optics (7 atoms, 648 k-points, 324-point k-mesh for the optics, 123 bands, k·p interpolation between the k-points): 4.3 min on 4 vCPUs (AMD EPYC)."]}}